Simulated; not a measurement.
{"series": "A molecule parts over two of the surface's atoms (the etchant: HCl; the surface: amorphous InGaZnO₄ with 6.9 OH per nm²; the atoms to which its halves are drawn: In and OH)", "what_changes": "the proton's relay", "about": "These values are gathered from the members' own records, and the series may have further members that aren't given here. A pair of members is compared in the methods that have both. The methods disagree on it if two put it in opposite orders, each by more than any stated margin, and it's otherwise too close to tell if one is within that margin. Signs are counted likewise. A percentage is null where the mean size is within the margin. Agreement between methods doesn't show that they're right.", "quantities": [{"quantity": "the adsorption energy, in eV", "methods_and_checks": ["Plane-wave PAW DFT on slabs in the DFT code, with no zero-point terms. A learned potential proposed the structures, r²SCAN+rVV10 converged them, and any other method is a single point on those. This sort of step hasn't been checked against measurements. Where 17 saddles from the same search were set against experiments, mostly for small molecules on silicon and metals, r²SCAN+rVV10's energy from the gas was off by 0.38 eV on average (70% of their mean size), and too low in 16. RPBE has no dispersion term, so can put a state that dispersion binds, as it does a large adsorbed molecule, far too high. The methods' agreement is therefore also counted without it."], "members": [{"member": "H₂O", "note": "Its own record lists a doubt. Its path starts after some of the surface's atoms have changed their bonds, whose barrier wasn't calculated.", "r²SCAN+rVV10": -1.23, "HSE06-D3(BJ)": -1.17, "rev-vdW-DF2": -1.05, "RPBE": -0.37, "ωB97M-V": -1.09}, {"member": "none", "note": "Its own record lists a doubt.", "r²SCAN+rVV10": -0.48, "HSE06-D3(BJ)": -0.47, "rev-vdW-DF2": -0.43, "RPBE": -0.03, "ωB97M-V": -0.38}], "agreement": {"margin": 0.03, "all methods but RPBE": {"on_each_member's_sign": {"agree": 2, "disagree": 0}, "on_each_pair's_order": {"agree": 1, "disagree": 0}}, "all methods": {"on_each_member's_sign": {"agree": 1, "disagree": 0, "too_close_to_tell": 1}, "on_each_pair's_order": {"agree": 1, "disagree": 0}}, "HSE06-D3(BJ) against r²SCAN+rVV10": {"on_each_member's_sign": {"agree": 2, "disagree": 0}, "on_each_pair's_order": {"agree": 1, "disagree": 0}, "mean_difference": 0.035, "mean_absolute_difference_as_percent_of_the_mean_size": 4.1, "mean_absolute_difference_in_changes_between_members_as_percent_of_their_mean_size": 6.7}, "rev-vdW-DF2 against r²SCAN+rVV10": {"on_each_member's_sign": {"agree": 2, "disagree": 0}, "on_each_pair's_order": {"agree": 1, "disagree": 0}, "mean_difference": 0.115, "mean_absolute_difference_as_percent_of_the_mean_size": 13.5, "mean_absolute_difference_in_changes_between_members_as_percent_of_their_mean_size": 17.3}, "ωB97M-V against r²SCAN+rVV10": {"on_each_member's_sign": {"agree": 2, "disagree": 0}, "on_each_pair's_order": {"agree": 1, "disagree": 0}, "mean_difference": 0.12, "mean_absolute_difference_as_percent_of_the_mean_size": 14.0, "mean_absolute_difference_in_changes_between_members_as_percent_of_their_mean_size": 5.3}, "RPBE against r²SCAN+rVV10": {"on_each_member's_sign": {"agree": 1, "disagree": 0, "too_close_to_tell": 1}, "on_each_pair's_order": {"agree": 1, "disagree": 0}, "mean_difference": 0.655, "mean_absolute_difference_as_percent_of_the_mean_size": 76.6, "mean_absolute_difference_in_changes_between_members_as_percent_of_their_mean_size": 54.7}}}, {"quantity": "the reaction energy, in eV", "methods_and_checks": ["Plane-wave PAW DFT on slabs in the DFT code, with no zero-point terms. A learned potential proposed the structures, r²SCAN+rVV10 converged them, and any other method is a single point on those. This sort of step hasn't been checked against measurements. Where 17 saddles from the same search were set against experiments, mostly for small molecules on silicon and metals, r²SCAN+rVV10's energy from the gas was off by 0.38 eV on average (70% of their mean size), and too low in 16. RPBE has no dispersion term, so can put a state that dispersion binds, as it does a large adsorbed molecule, far too high. The methods' agreement is therefore also counted without it. A relay comes back unchanged, so it can't change this energy. Any differences here only show which forms of the surface and the product each case's search found."], "members": [{"member": "H₂O", "note": "Its own record lists a doubt. Its path starts after some of the surface's atoms have changed their bonds, whose barrier wasn't calculated.", "r²SCAN+rVV10": -1.05, "HSE06-D3(BJ)": -1.17, "rev-vdW-DF2": -0.97, "RPBE": -0.91, "ωB97M-V": -1.08}, {"member": "none", "note": "Its own record lists a doubt.", "r²SCAN+rVV10": -1.05, "HSE06-D3(BJ)": -1.16, "rev-vdW-DF2": -0.97, "RPBE": -0.91, "ωB97M-V": -1.07}], "agreement": {"margin": 0.03, "all methods but RPBE": {"on_each_member's_sign": {"agree": 2, "disagree": 0}, "on_each_pair's_order": {"agree": 0, "disagree": 0, "too_close_to_tell": 1}}, "all methods": {"on_each_member's_sign": {"agree": 2, "disagree": 0}, "on_each_pair's_order": {"agree": 0, "disagree": 0, "too_close_to_tell": 1}}, "HSE06-D3(BJ) against r²SCAN+rVV10": {"on_each_member's_sign": {"agree": 2, "disagree": 0}, "on_each_pair's_order": {"agree": 0, "disagree": 0, "too_close_to_tell": 1}, "mean_difference": -0.115, "mean_absolute_difference_as_percent_of_the_mean_size": 11.0, "mean_absolute_difference_in_changes_between_members_as_percent_of_their_mean_size": null}, "rev-vdW-DF2 against r²SCAN+rVV10": {"on_each_member's_sign": {"agree": 2, "disagree": 0}, "on_each_pair's_order": {"agree": 0, "disagree": 0, "too_close_to_tell": 1}, "mean_difference": 0.08, "mean_absolute_difference_as_percent_of_the_mean_size": 7.6, "mean_absolute_difference_in_changes_between_members_as_percent_of_their_mean_size": null}, "ωB97M-V against r²SCAN+rVV10": {"on_each_member's_sign": {"agree": 2, "disagree": 0}, "on_each_pair's_order": {"agree": 0, "disagree": 0, "too_close_to_tell": 1}, "mean_difference": -0.025, "mean_absolute_difference_as_percent_of_the_mean_size": 2.4, "mean_absolute_difference_in_changes_between_members_as_percent_of_their_mean_size": null}, "RPBE against r²SCAN+rVV10": {"on_each_member's_sign": {"agree": 2, "disagree": 0}, "on_each_pair's_order": {"agree": 0, "disagree": 0, "too_close_to_tell": 1}, "mean_difference": 0.14, "mean_absolute_difference_as_percent_of_the_mean_size": 13.3, "mean_absolute_difference_in_changes_between_members_as_percent_of_their_mean_size": null}}}]}